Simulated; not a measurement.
{"formula": "PrAsSe", "space_group": "P4/nmm", "property": "surface energy and work function", "of": {"face": "(1 0 1)", "termination": "Se, with As at 0.46 Å beneath it as cut"}, "method": {"name": "r²SCAN on a slab", "program": "our DFT code", "known_error": "In our r²SCAN tests, work functions were 0.2 eV too low on average and up to 0.7 (37 faces of 16 crystals), and five elements' mean surface energies within 21% of measurement; compounds' are untested."}, "notes": ["The surface stress is rough: in our test on one face of a metal, it went from 0.8 to 1.9 N/m with the mesh and the thickness.", "The cut breaks 9.9 Pr–Se (2.98 Å), 5.0 As–As (2.85 Å) and 5.0 Pr–As (3.24 Å) bonds per nm², for the two new faces together.", "The slab is bare and stoichiometric. A learned potential (PET-OMat) chose its cut and starting positions, from which r²SCAN relaxed it, with its middle held. A reconstruction may have been missed, and no other thickness was tried.", "The remaining notes are on the crystal's structure and ground state.", "A real form can lie above another if it is made at high pressure or temperature. DFT can also misrank two forms, as r²SCAN puts rutile above anatase, and hcp Co above bcc.", "Pr is calculated as trivalent, with its 4f electrons held in the core, so their moment and levels are left out. Its PAW file is pslibrary's, regenerated with an added f projector that was set by agreement with VASP."], "caution": "Some of these results are doubtful; see the notes after them.", "values": {"surface_energy_J_per_m2": 0.78, "work_function_eV": 5.27, "tensile_surface_stress_averaged_over_directions_N_per_m": 1.7, "outer_atoms_move_out_from_slab_middle_A": {"Se": 0.14}}, "structure": {"origin_choice": 2, "cell": {"a": 4.028, "c": 9.133}, "sites": [["Pr", "2c", 0.25, 0.25, 0.2781], ["As", "2a", 0.75, 0.25, 0], ["Se", "2c", 0.25, 0.25, 0.6247]], "relaxed_in": "r²SCAN", "starting_structure": "a calculated one from the Materials Project", "slab": {"atoms": 24, "thickness_A": 14.7, "surface_cell": {"a": 4.03, "b": 9.98, "gamma": 90.0}}}, "ground_state": {"method": "r²SCAN", "program": "our DFT code", "energy_above_hull_meV_per_atom": 37, "magnetic_order_without_4f_moments": "none"}, "notes_on_the_results": {"notes": ["Relaxed in a learned potential, the crystal itself gains a little by distorting, which may have lowered this surface energy by up to 0.04 J/m².", "The slab has a gap of 0.16 eV, at whose middle the Fermi level is taken.", "The remaining notes are on the crystal's structure and ground state.", "The crystal lies 37 meV per atom above another structure of this formula, one built by analogy with a form of CeAsSe, in space group Pnma."]}, "run_times": {"this_property": ["The learned potential PET-OMat, first guess at the structure, which DFT may not use (6 atoms): 11 s on 4 vCPUs (AMD EPYC).", "The learned potential PET-OMat, screening and relaxations of candidate slabs, 4 runs (at most 128 atoms): from 37 s (1 face) to 2.1 min (12 faces) on 16 vCPUs (AMD EPYC), summing to 4.1 min.", "Our DFT code, r²SCAN relaxation in a fixed cell, 4 runs (cell with vacuum): from 39 s (24 atoms, 36 k-points, 6 steps) to 2.1 min (48 atoms, 20 k-points, 6 steps) on 16 vCPUs (AMD EPYC), summing to 4.4 min.", "Our DFT code, r²SCAN single point, 5 runs: from 26 s (12 atoms, 714 k-points) to 3.0 min (48 atoms, 42 k-points, cell with vacuum) on 16 vCPUs (AMD EPYC), summing to 6.1 min.", "Our DFT code, r²SCAN single point, 3 runs (6 atoms): from 42 s (1,428 k-points) to 93 s (1,440 k-points) on 4 vCPUs (AMD EPYC), summing to 3.1 min.", "Our DFT code, r²SCAN single point with band energies, 2 runs (24 atoms, 84 k-points, bands at 21 k-points, cell with vacuum): 55 to 73 s each on 16 vCPUs (AMD EPYC).", "Together these used 4.7 vCPU-hours.", "These runs were for 4 cuts of its faces together."]}}